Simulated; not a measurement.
{"step": "SiH* → H* + Si*", "covered_by": "F*, 16 in the cell, or 14.6 a nm²", "face": "Ir(211)", "about": "Part of a network of reactions for the thermal atomic layer deposition of Ir on itself. The slab was cut from the crystal at rev-vdW-DF2's lattice (a = 3.859 Å), and is 8.5 Å thick, with its lowest 50% of atoms held. It has (111) terraces three atoms wide, between (100) steps. In rev-vdW-DF2's tests of this slab with Cl, CO and an adatom, a finer k-mesh than the energies' moved an energy of adsorption by up to 0.008 eV (0.4%), a wider cell (where the site was the same) by 0.009 eV (0.5%), and more held layers by 0.02 eV (1.2%), where the percentages are of those energies' mean size.", "method": "Plane-wave PAW DFT in our DFT code. rev-vdW-DF2 made the structures and vibrations, from starts that learned potentials proposed, and r²SCAN+rVV10, optB88-vdW and RPBE are single points on those structures. optB88-vdW is close kin to rev-vdW-DF2, so their agreement shows little. RPBE has no dispersion, so it binds large fragments too weakly, to the slab and to each other. A star marks what is adsorbed. Energies are electronic, with no zero-point energy unless they say so. PET-MAD ran with D3 dispersion. The slab is Ir72, with its lowest 36 atoms held, in a cell of 1.09 nm² by 25 Å, with a dipole correction. Its k-mesh is 2×2 shifted for structures and 3×3 shifted for energies, which are extrapolated from a Gaussian smearing of 0.2 eV. Each energy had a search for lower electronic states. rev-vdW-DF2's also tested for a magnet, and the other methods have spin only where it found one. In a bond or a structure the slab's atoms are marked (s) and the layer's (l), and z is from the slab's highest atom under the layer alone. Atoms count as bonded within 1.22 times the sum of their covalent radii plus 0.1 Å, and hollows of different stacking aren't told apart. Wavenumbers are with the slab held still, so by the reduced mass the stretch of a bond to one of its atoms is too low, by up to about half where that atom is much the lighter. The layer is held still too, so the stretch of a heavy atom's bond to one of its light atoms can be several times too low. The layer's copies are spectators, and whatever the equation names is added to them. Every structure has that same count, which stay whole on the slab but are arranged anew, and its energy is taken against the layer alone, as its own search arranged it, which needn't be the lowest way. What is added can squeeze the spectators into the rest of a small cell, which can cost more than on a wide face at this coverage. Only a metal atom that is added, bare or in a complex, may bond to spectators, and not if one of its ligands is their like. Any other bond to one counts as another species, and so as another step. Whether such a layer would form, or last at a process's temperature, isn't tested here. Each reactant and product is at its lowest found, in a cell of its own with the whole layer.", "the_layer_alone_in_rev-vdW-DF2": {"copies_by_their_bonds": {"F to 2 Ir": 10, "F to 1 Ir": 6}}, "search": "The learned potential PET-MAD began 18 scans and 40 guesses with the bonds half made, tried tops in 64 further arrangements of the spectators, and refined the lowest. DFT tried 2 of its lowest paths, and a lower one may exist. Moves between sites, of the spectators too, are taken to be faster than the step.", "known_errors": ["Against 15 barriers of small molecules on Ru, Rh, Ir and NiAl, derived from measurements (three are those of functionals that match molecular beams, one of them RPBE), the mean absolute error was 0.41 eV (46% of the mean size) in rev-vdW-DF2, 0.50 (55%) in r²SCAN+rVV10, 0.35 (39%) in optB88-vdW and 0.16 (18%) in RPBE. On average rev-vdW-DF2 put the 7 from the gas 0.56 eV (77%) too low, the 5 splittings on the surface 0.29 eV (31%) too low and the 3 recombinations 0.28 eV (22%) too high. In rev-vdW-DF2, 29 differences between them of over 0.2 eV (0.87 on average) were 58% off, and 86% had the right sign. So rev-vdW-DF2 missed our pass mark (0.2 eV and 25%, with differences under 50% off and 85% right in sign). RPBE met it. Trends between faces are barely tested. No measured case had a halogen, a precursor or a large ligand, or was on Mo or a silicide.", "That check is of clean faces. Among spectators only two values were checked, water's binding among O on Ru and CO's barrier to burning among O on Rh (with 0.44 of a layer, against the measured 0.5), and the mean absolute error was 0.18 eV (20% of the mean size) in rev-vdW-DF2, 0.33 (37%) in r²SCAN+rVV10, 0.18 (21%) in optB88-vdW and 0.27 (30%) in RPBE. These are too few for a pass.", "A lower arrangement may exist. A fragment that is no step's reactant has seldom had such a start.", "Of 161 random states and tops on covered faces, a search twice as long from another seed found one lower by over 0.1 eV for 29 (18%), by 1.12 eV at most, and only a higher one for 25. It found one for 1 of the 2 that had none.", "In 14 random cases with no spin in the narrower cells, VASP's r²SCAN+rVV10 gave the saddles' heights over their two ends within 0.008 eV of this program's on average (1.0% of their mean size), and 0.04 eV at worst."], "outcome": "The top is a saddle that was converged on DFT's forces, with a negative curvature along its mode. DFT relaxations from its two sides gave the structures before and after it. Those could stop at 0.05 eV/Å, so either may be a shelf and no true minimum.", "rise_of_the_top_from_the_clean_face_eV": {"r²SCAN+rVV10": 3.27, "optB88-vdW": 2.58, "RPBE": 2.57, "signs": "agree"}, "in_rev-vdW-DF2": {"apart": {"H*": "H to 1 Ir"}, "along_the_path": {"before": {"eV_against_the_top_on_the_structures_mesh": -0.31, "parting_Si1–H2_Å": 1.73, "bonded": "Si to 5 Ir; H to 1 Ir"}, "top": {"eV_against_the_top_on_the_structures_mesh": 0.0, "parting_Si1–H2_Å": 2.66, "bonded": "Si to 5 Ir; H to 1 Ir"}, "after": {"eV_against_the_top_on_the_structures_mesh": -0.09, "parting_Si1–H2_Å": 2.9, "bonded": "Si to 5 Ir; H to 2 Ir"}}, "at_the_top": {"bonds_to_the_slab_Å": {"Si1–Ir(s)": [2.45, 2.46, 2.47, 2.5, 2.55], "H2–Ir(s)": [1.65]}, "bader_charge_e": 1.13, "bader_charges_e": {"Si1": 1.05, "H2": 0.08}, "work_function_eV": {"the_layer_alone": 7.88, "with_it": 8.19}, "wavenumbers_cm-1": "438i 198 261 304 583 1833", "to_the_nearest_spectators_Å": ["H2–F(l) 2.16", "H2–F(l) 2.31", "Si1–F(l) 2.98"], "structure_Å": "Si1 0.00 0.00 0.41; H2 2.12 1.58 0.71; Ir(s) 1.10 -0.89 -1.62; Ir(s) -1.06 0.84 -1.64; Ir(s) 1.38 1.65 -0.77; Ir(s) -2.33 -0.81 0.00; Ir(s) -0.22 -2.50 -0.04; F(l) 3.74 2.27 1.95; F(l) 1.10 3.42 1.67; F(l) 2.89 -0.43 0.98"}}, "notes": ["SiH* has no energy on this layer, as no calculation of it there had given one."], "run_times": ["a search for a fragment's layers with the learned potential PET-MAD (98 atoms): 3,313 s on 16 vCPUs (AMD EPYC).", "anneals by molecular dynamics, and relaxations with a learned potential, and not DFT (88 atoms): 56 s on one shared H100.", "relaxations with a learned potential, and not DFT (88 atoms): 1 s on one shared H100.", "rev-vdW-DF2 relaxation of a slab in our DFT code, 5 runs (88 atoms): 73 to 185 s each on 16 vCPUs (AMD EPYC).", "rev-vdW-DF2 single point on a slab in our DFT code, with a search for lower electronic states, 3 runs (88 to 90 atoms): 56 to 441 s each on 16 vCPUs (AMD EPYC).", "a search for a fragment's poses with the learned potential PET-MAD (74 atoms): 234 s on 16 vCPUs (Intel Xeon).", "a search for a step's saddles with the learned potential PET-MAD, 2 runs (74 to 90 atoms): 358 to 1,505 s each on 16 vCPUs (AMD EPYC).", "a search for a fragment's poses among spectators with the learned potential PET-MAD (90 atoms): 530 s on 16 vCPUs (AMD EPYC).", "rev-vdW-DF2 search for a saddle and its ends in our DFT code, with the learned potential PET-MAD choosing the steps (90 atoms): 3,592 s on 16 vCPUs (Intel Xeon).", "r²SCAN+rVV10 single point on a slab in our DFT code, with a search for lower electronic states, 2 runs (88 to 90 atoms): 198 to 280 s each on 16 vCPUs (AMD EPYC).", "optB88-vdW single point on a slab in our DFT code, with a search for lower electronic states, 2 runs (88 to 90 atoms): 119 to 193 s each on 16 vCPUs (Intel Xeon).", "RPBE single point on a slab in our DFT code, with a search for lower electronic states, 2 runs (88 to 90 atoms): 63 to 114 s each on 16 vCPUs (AMD EPYC, Intel Xeon).", "rev-vdW-DF2 force constants of an adsorbate by finite differences in our DFT code (90 atoms): 397 s on 16 vCPUs (Intel Xeon)."]}